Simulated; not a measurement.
{"formula": "ZrVGe", "space_group": "I4/mmm", "property": "magnetic moments under pressure", "method": {"name": "r²SCAN, from cells of slightly less and more volume with the shape and atoms relaxed, at 0 K", "program": "dft", "known_error": "In our tests of r²SCAN on three strongly magnetic metals, the net moment's fall with pressure was within 12% of the measured one in two of them, but three times too small in YFe₂, and in 29 crystals whose d ln m/d ln V was 1 or more, another meta-GGA found no magnetic order in half, and typically differed by a factor of two in the rest."}, "notes": ["r²SCAN can give V, Cr or Mn moments that are too large, or that the real metal lacks, and may then make it far too soft. In one test, on ten metals in which a third or more of the atoms were of those elements and had at least 1 μB, three bulk moduli were 24 to 43% below the measured ones, and the rest within 18%."], "caution": "The crystal's structure or ground state is in some doubt; see the notes after the results.", "values": {"log_moment_slope_with_log_volume": 3.97, "hydrostatic_bulk_modulus_GPa": 132}, "structure": {"cell": {"a": 3.759, "c": 14.547}, "sites": [["Zr", "4e", 0, 0, 0.1763], ["V", "4c", 0, 0.5, 0], ["Ge", "4e", 0, 0, 0.3721]], "relaxed_in": "r²SCAN", "starting_structure": "a calculated one from the Materials Project"}, "ground_state": {"method": "r²SCAN", "program": "dft", "energy_above_hull_meV_per_atom": 0, "magnetic_order": "antiferromagnetic"}, "notes_on_the_results": {"notes": ["With 2% less and more volume (steps of 0.02 in ln V), and the shape and atoms relaxed, in the same magnetic order, the pressure changes by +2.76 and −2.51 GPa, which is a bulk modulus of 132 GPa. Each 1% of volume changes a by 0.37% and c by 0.26%.", "The integral of the spin density's size, which is 0.50 μB per atom, changes by −8.03% when squeezed and by +7.84% when stretched, so d ln m/d ln V is 3.97.", "The remaining notes are on the crystal's structure and ground state.", "Only some starts reach its moments, and DFT often gives such a metal moments that the real one lacks, so this one's may not be real."]}, "run_times": {"this_property": ["r²SCAN relaxation in a fixed cell, 5 runs (12 atoms, 484 k-points, spin-polarised): from 16 s (2 steps) to 49 s (4 steps) on 16 vCPUs, summing to 2.6 min."]}}